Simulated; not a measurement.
{"formula": "SrPdPtBi2", "space_group": "P2_1/m", "property": "surface energy and work function", "of": {"face": "(0 0 1)", "terminations": ["Pd, with Bi at 1.29 Å beneath it as cut", "Sr, with Bi at 1.31 Å beneath it as cut"]}, "method": {"name": "r²SCAN+rVV10 on a slab", "program": "dft", "known_error": "In our r²SCAN tests, work functions were 0.2 eV too low on average and up to 0.7 (37 faces of 16 crystals), and five elements' mean surface energies within 21% of measurement; compounds' are untested."}, "notes": ["The surface stress is rough: in our test on one face of a metal, it went from 0.8 to 1.9 N/m with the mesh and the thickness.", "The cut breaks 16.8 Sr–Bi (3.58 to 3.82 Å), 16.8 Sr–Pd (3.68 to 3.77 Å) and 4.2 Pd–Bi (2.70 Å) bonds per nm², for the two new faces together.", "The slab's two sides differ, so its energy and stress are their means, and any pair of numbers is in the order of the terminations.", "The slab is bare and stoichiometric. A learned potential (PET-OMat) chose its cut and starting positions, from which r²SCAN+rVV10 relaxed it, with its middle held. A reconstruction may have been missed, and no other thickness was tried.", "The values leave out spin–orbit coupling."], "caution": "The crystal's structure or ground state is in some doubt; see the notes after the results.", "values": {"mean_surface_energy_J_per_m2": 0.96, "work_function_eV": [4.41, 2.48], "mean_tensile_surface_stress_averaged_over_directions_N_per_m": 0.1, "outer_atoms_move_out_from_slab_middle_A": [{"Pd": -0.17}, {"Sr": -0.35}]}, "structure": {"cell": {"a": 5.03, "b": 4.746, "c": 10.549, "beta": 93.39}, "sites": [["Sr", "2e", 0.2345, 0.25, 0.2398], ["Pd", "2e", 0.2623, 0.25, 0.6284], ["Pt", "2e", 0.8287, 0.25, 0.9982], ["Bi", "2e", 0.3138, 0.25, 0.885], ["Bi", "2e", 0.751, 0.25, 0.5059]], "relaxed_in": "r²SCAN+rVV10", "starting_structure": "a calculated one, made by putting other elements into a structure from the Materials Project or the Crystallography Open Database and relaxing it with the learned potential PET-OMat", "slab": {"atoms": 20, "thickness_A": 21.1, "surface_cell": {"a": 4.75, "b": 5.03, "gamma": 90.0}}}, "ground_state": {"method": "r²SCAN+rVV10", "program": "dft", "energy_above_hull_meV_per_atom": 22, "magnetic_order": "none"}, "notes_on_the_results": {"notes": ["Another cut of this face gives 0.99 J/m², as the mean of its two sides.", "The remaining notes are on the crystal's structure and ground state.", "Another structure of this formula, one from OQMD in space group P2_1/m too but with its atoms arranged differently, lies 14 meV per atom below the crystal."]}, "run_times": {"this_property": ["The learned potential PET-OMat, first guess at the structure, which DFT may not use (10 atoms): 9 s on 4 vCPUs (Intel Xeon).", "The learned potential PET-OMat, screening and relaxations of candidate slabs, 3 runs (at most 112 atoms): from 49 s (1 face) to 5.8 min (15 faces) on 16 vCPUs (AMD EPYC), summing to 7.5 min.", "r²SCAN+rVV10 relaxation in a fixed cell, 4 runs (cell with vacuum): from 60 s (20 atoms, 64 k-points, 6 steps) to 2.0 min (40 atoms, 32 k-points, 6 steps) on 16 vCPUs (AMD EPYC), summing to 5.5 min.", "r²SCAN+rVV10 single point, 8 runs: from 24 s (10 atoms, 924 k-points) to 2.0 min (40 atoms, 66 k-points, cell with vacuum) on 16 vCPUs, summing to 7.1 min.", "Together these used 5.3 vCPU-hours.", "These runs were for 4 cuts of its faces together."]}}